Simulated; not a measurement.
{"formula": "InSbSe", "space_group": "Pm", "property": "point defect", "of": {"defect": "Sb vacancy", "site": ["Sb", "1a", 0.2002, 0, 0.3854]}, "method": {"name": "HSE06 supercell at one k-point, with the atoms held where r²SCAN+rVV10 left them after a search in PBEsol, and corrected for its size", "program": "VASP 6.6.1, with our DFT code for the band gap and the permittivities, and pydefect 0.10.1 for the correction", "known_error": "This sort of defect wasn't checked systematically, but donors' levels deeper than 0.1 eV were 0.3 eV from measured ones on average, and anion vacancies' 0.5 eV."}, "notes": ["Charges from +3 to −1 were calculated, in a supercell of 48 atoms whose images lie 11.8 Å apart. There, at one mean-value k-point, away from Γ, VASP relaxed 15 defect structures with PBEsol, and then, with r²SCAN+rVV10, the best at each charge that the defect held. A relaxation stops, often at its first step in the second functional, once it is predicted to gain under 4 meV more in the first or 8 meV in the second, and that gain is counted. One that runs out of steps may have up to 50 meV left. The size correction (after Kumagai and Oba) uses a static permittivity of 8.3 to 11.6 by axis. Of two sites it is on the one that is lowest at a charge of +1, by 0.00 eV in PBEsol. Its other charges were started only there, and on another site its levels may differ.", "Only the nearest neighbours are listed, so longer bonds may be left out.", "The remaining notes are on the crystal's structure and ground state.", "Without spin–orbit coupling, a narrow gap in r²SCAN+rVV10 of a compound of Sb, Te, Hg or Tl can be too wide as well as too narrow."], "caution": "Some of these results are doubtful; see the notes after them.", "structure": {"cell": {"a": 6.799, "b": 4.072, "c": 7.56, "beta": 106.9}, "sites": [["In", "1a", 0, 0, 0], ["In", "1b", 0.4662, 0.5, 0.0224], ["Sb", "1a", 0.2002, 0, 0.3854], ["Sb", "1b", 0.4986, 0.5, 0.401], ["Se", "1a", 0.5966, 0, 0.864], ["Se", "1b", 0.0806, 0.5, 0.8069]], "relaxed_in": "r²SCAN+rVV10", "starting_structure": "a calculated one from the Alexandria database"}, "values": {"host_band_gap_eV": 1.36, "stable_charges": [1, 0, -1], "transition_levels": [{"charges": "+1/0", "above_valence_band_eV": 0.05, "below_conduction_band_eV": 1.31}, {"charges": "0/-1", "above_valence_band_eV": 0.68, "below_conduction_band_eV": 0.67}]}, "ground_state": {"method": "r²SCAN+rVV10", "program": "our DFT code", "energy_above_hull_meV_per_atom": 29, "magnetic_order": "none"}, "notes_on_the_results": {"notes": ["VASP then ran HSE06 on three of the defect's structures and on the perfect cell, with the atoms held. Those are the states that were stable in r²SCAN or might become so, and the hybrid hasn't tested any other charge. The valence-band top is the perfect cell's highest level, moved by r²SCAN's step from its k-point to the true top, and the gap of 1.4 eV is HSE06's by our DFT code. These values leave out spin–orbit coupling, which narrows the ground state's gap by 0.03 eV.", "As the Fermi level rises through the gap, the defect's charge goes from +1 to 0, then −1. (+1/0) lies 0.05 eV above the valence-band top and 1.31 eV below the conduction-band bottom. (0/−1) lies 0.68 eV above the valence-band top and 0.67 eV below the conduction-band bottom.", "Counting from the valence-band top, the study from r²SCAN+rVV10's energies, in the same gap, has (0/−1) at 0.63 eV.", "At a charge of +1, one Sb atom nearby moves 1.9 Å, to lie between two empty sites, and then has 2 In at 2.87 Å and 2 Sb at 3.02 to 3.06 Å. At a charge of 0, with one unpaired electron and 74% of the atoms' spin on two Sb, one Sb atom nearby moves 1.8 Å, to lie between two empty sites, and then has 2 In at 2.88 Å and 2 Sb at 3.09 to 3.24 Å. At a charge of −1, one Sb atom nearby moves 1.6 Å, to lie between two empty sites, and then has 2 In at 2.88 Å and 2 Sb at 3.15 to 3.31 Å.", "The level (+1/0) lies so near the valence-band top that the charge +1 may not be stable."]}, "run_times": {"this_property": ["Our DFT code, r²SCAN single point, 2 runs (6 atoms): 9 s (50 k-points) and 12 s (200 k-points) on 4 vCPUs (AMD EPYC).", "Our DFT code, r²SCAN single point with band energies, 3 runs (6 atoms): from 7 s (96 k-points, bands at 4 k-points) to 22 s (50 k-points, bands at 103 k-points) on 4 vCPUs (AMD EPYC), summing to 37 s.", "Our DFT code, HSE06 single point with band energies (6 atoms, 80 k-points, bands at 5 k-points): 2.5 min on 16 vCPUs (Intel Xeon).", "Our DFT code, r²SCAN DFPT Γ-point phonons, permittivity and Born charges with their ground state (6 atoms, 120 k-points, further k-points of its own for the field's response): 2.1 min on 16 vCPUs (AMD EPYC).", "pydefect, finite-size charge corrections, 16 runs: 2 to 3 s each on 4 vCPUs, summing to 33 s.", "Its runs, timed or not, include those on the perfect crystal, and the semilocal search for the defect's structures."]}}